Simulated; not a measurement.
{"formula": "K2BaCr2O8", "space_group": "R-3m", "property": "Seebeck coefficient against doping and temperature", "of": {"carriers": "electrons"}, "method": {"name": "Boltzmann equation at a constant relaxation time, on r²SCAN's bands with spin–orbit coupling", "program": "The DFT code and BoltzTraP2 26.3.1", "known_error": "In our only tests with gaps over 1 eV in r²SCAN, on three oxides and TiCoSb, whose gaps reach 2.2 eV, it fell short of all 14 measured coefficients, typically by a third."}, "notes": ["BoltzTraP2 interpolated the bands from 45 k-points that symmetry leaves distinct, and misses further points near the edges by about 2 meV.", "Each mass is that of one parabolic band with as many electrons and the same conductivity or Seebeck coefficient.", "The values without an axis are for grains of all orientations side by side.", "While one sign of carrier conducts, the coefficient depends on how the relaxation time changes with energy, and not on its length. The second set of values has scattering in proportion to the density of states, which in doped crystals missed measurements by more, nearly always falling short, and sometimes had the wrong sign.", "Doping only moves the Fermi level in the static crystal's bands, which is crude at 10²¹ per cm³. Phonon drag and polarons are left out, and whether the crystal can be so doped or so heated isn't calculated.", "The remaining notes are on the crystal's structure and ground state.", "In a chromate or an alkali metal's vanadate, the gap in r²SCAN can be too wide, as four were by 15 to 23% in our tests."], "caution": "Some of these results are doubtful; see the notes after them.", "structure": {"cell": {"a": 5.698, "c": 21.536}, "sites": [["K", "6c", 0, 0, 0.2011], ["Ba", "3a", 0, 0, 0], ["Cr", "6c", 0, 0, 0.4062], ["O", "6c", 0, 0, 0.33], ["O", "18h", 0.157, 0.843, 0.5688]], "relaxed_in": "r²SCAN", "starting_structure": "a calculated one from the Materials Cloud three-dimensional crystals database, as copied in the data set Massive Atomic Diversity"}, "values": {"net_doping_per_cm3": [1e+18, 1e+19, 1e+20, 1e+21], "seebeck_coefficient_microvolt_per_K": {"300 K": [-743, -544, -347, -154], "600 K": [-802, -604, -406, -208], "900 K": [-839, -641, -443, -244]}, "seebeck_coefficient_with_scattering_by_density_of_states_microvolt_per_K": {"300 K": [-692, -494, -297, -112], "600 K": [-766, -568, -370, -173], "900 K": [-808, -610, -411, -213]}, "seebeck_coefficient_by_axis_microvolt_per_K": {"a": {"300 K": [-733, -535, -337, -145], "600 K": [-799, -600, -402, -205], "900 K": [-841, -643, -445, -248]}, "c": {"300 K": [-760, -561, -363, -169], "600 K": [-808, -609, -411, -211], "900 K": [-836, -638, -440, -240]}}, "conductivity_over_relaxation_time_1e18_per_ohm_m_s": {"300 K": [0.0059, 0.059, 0.59, 5.3], "600 K": [0.0036, 0.036, 0.36, 3.3], "900 K": [0.0024, 0.024, 0.24, 2.2]}, "conductivity_over_relaxation_time_by_axis_1e18_per_ohm_m_s": {"a": {"300 K": [0.0057, 0.057, 0.56, 4.8], "600 K": [0.0033, 0.033, 0.32, 2.9], "900 K": [0.0021, 0.021, 0.21, 2.0]}, "c": {"300 K": [0.0065, 0.065, 0.65, 6.2], "600 K": [0.0043, 0.043, 0.43, 4.0], "900 K": [0.0029, 0.029, 0.28, 2.7]}}, "fermi_level_above_the_conduction_band_bottom_eV": {"300 K": [-0.17, -0.11, -0.05, 0.02], "600 K": [-0.39, -0.27, -0.15, -0.03], "900 K": [-0.64, -0.46, -0.28, -0.1]}, "conductivity_mass_in_electron_masses": {"300 K": [4.7, 4.7, 4.8, 5.4], "600 K": [7.8, 7.8, 7.9, 8.6], "900 K": [12, 12, 12, 13]}, "seebeck_mass_in_electron_masses": {"300 K": [6.9, 6.9, 6.9, 6.4], "600 K": [5.5, 5.5, 5.4, 5.1], "900 K": [4.9, 4.9, 4.8, 4.7]}, "highest_power_factor_over_relaxation_time_1e10_W_per_m_K2_s": {"300 K": 13, "600 K": 14, "900 K": 13}, "doping_at_that_power_factor_per_cm3": {"300 K": 7e+20, "600 K": 1e+21, "900 K": 1e+21}, "seebeck_coefficient_at_that_power_factor_microvolt_per_K": {"300 K": -179, "600 K": -208, "900 K": -244}, "gap_of_these_bands_eV": 3.24}, "ground_state": {"method": "r²SCAN", "program": "dft", "energy_above_hull_meV_per_atom": 0, "magnetic_order": "none"}, "notes_on_the_results": {"notes": ["The bands have a gap of 3.24 eV, against a gap of 3.23 eV without spin–orbit coupling.", "Within 0.3 eV of their bottom, the conduction bands have minima at the zone-boundary point k = (0.5, 0, 0.5) (3 valleys), at the zone-boundary point k = (0, 0, 1.5) (one valley, 0.14 eV higher), at a point near k = (0.33, 0.33, 0.5) (2 valleys, 0.20 eV higher) and at Γ (one valley, shared by 2 bands, 0.21 eV higher). Here k is in the reciprocal axes of the conventional cell. Valleys with a barrier of under 15 meV between them count as one.", "The highest power factor is sought among the dopings of 10¹⁷ to 10²¹ per cm³ that give the coefficient the carriers' own sign, and leave the Fermi level within 0.5 eV of the gap. At 600 and 900 K it is still rising at one of those limits."]}, "run_times": {"this_property": ["r²SCAN+SOC single point with band energies, 2 runs (13 atoms, 4×4×4 k-mesh): 10 s (bands at 28 k-points) and 16 s (bands at 57 k-points) on 16 vCPUs (AMD EPYC).", "BoltzTraP2, band interpolation and Boltzmann transport (13 atoms, 12 bands, 45 irreducible k-points): 5 s on 4 vCPUs (Intel Xeon).", "BoltzTraP2, band interpolation and search for valleys (13 atoms, 12 bands, 45 irreducible k-points): 3 s on 4 vCPUs (Intel Xeon).", "Together these used 7.5 vCPU-minutes."]}}